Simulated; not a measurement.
{"formula": "ThCr2Ge2", "space_group": "I4/mmm", "property": "magnetic ground state among collinear orders", "method": {"name": "r²SCAN", "program": "dft", "known_error": "On metals of V to Ni other than oxides and halides in our tests, it told rightly whether a magnet has a net moment or is an antiferromagnet in 82 of 96, made strong magnets' net moments 14% too large on average, and gave moments to 13 of 22 that have no magnetic order. Its competing phases and elements may have used one too. Put on one zero, their energies agreed within 0.13 meV per atom in nine of ten, but about one magnetic run in fifty ended in another state."}, "notes": ["The moments are spins alone, and a site's is that within a sphere whose radius is about 0.4 of its atom's shortest bond.", "The values with spin–orbit coupling rest on a further run, with no atom moved and the spins started along c. All the others leave it out.", "r²SCAN can give a metal moments that are too large, or that the real one lacks, and can choose the wrong order.", "r²SCAN's large moments on Cr made several metals' volumes over 5% too large in our tests."], "caution": "Some of these results are doubtful; see the notes after them.", "structure": {"cell": {"a": 4.197, "c": 10.775}, "sites": [["Th", "2a", 0, 0, 0], ["Cr", "4d", 0, 0.5, 0.25], ["Ge", "4e", 0, 0, 0.3835]], "relaxed_in": "r²SCAN", "starting_structure": "a calculated one from the Materials Project"}, "values": {"magnetic_order": "antiferromagnetic", "kind_of_order_is_decided_in_this_method": true, "net_moment_μB_per_formula_unit": 0.0, "site_moments_μB": {"Cr": [3.17, -3.17]}, "with_spin_orbit": {"sizes_of_spin_moments_μB": {"Cr": 3.18}}, "without_it_on_the_same_k_points": {"sizes_of_spin_moments_μB": {"Cr": 3.18}}, "list_of_orders": [{"order": "the ground state's order (spins opposed in all of the Cr–Cr pairs at 2.93 Å and all at 5.58 Å)", "energy_meV_per_magnetic_atom": -311}, {"order": "spins opposed in all of the Cr–Cr pairs at 2.93 Å and none at 5.58 Å", "energy_meV_per_magnetic_atom": -184}, {"order": "spins opposed in half of the Cr–Cr pairs at 2.93 Å and half at 5.58 Å", "energy_meV_per_magnetic_atom": -73}, {"order": "spins opposed in half of the Cr–Cr pairs at 2.93 Å and none at 5.58 Å", "energy_meV_per_magnetic_atom": -27}, {"order": "parallel spins", "energy_meV_per_magnetic_atom": 0}]}, "ground_state": {"method": "r²SCAN", "program": "dft", "energy_above_hull_meV_per_atom": 0}, "notes_on_the_results": {"notes": ["By their coarse meshes of k-points, the list's energies can be several meV off.", "Spins are opposed in all of the Cr–Cr pairs at 2.97 Å and in none at 4.20 Å. The spins form alternating (101) layers, 2.0 Å apart.", "This is the lowest state found from eight collinear starts. The list's distances and energies, per Cr, are from rougher runs with fewer k-points, on the structure relaxed from parallel spins. With the two compared states relaxed and with the full k-points, this state lies 338 meV per Cr below parallel spins. The list leaves out further states, from −17.7 up."]}}